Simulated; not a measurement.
{"formula": "YRhPd4", "space_group": "Cmmm", "property": "optical response and colour of a metal", "method": {"name": "r²SCAN", "program": "dft", "known_error": "In our tests on 21 metals, its reflectance near 633 nm missed the measured one by 4 percentage points in the median, but by 19 to 28 in copper, TiN and AuAl₂, and in an earlier test by 38 in VN."}, "notes": ["The spectrum is that of independent particles, without local fields or spin–orbit coupling. The free electrons' damping isn't calculated, but taken as 0.1 eV. The transitions between bands are smeared by 0.1 eV, and their lifetimes, which would smooth peaks and dips, are left out.", "A reflectance is a flat surface's at normal incidence, and the colour is that of its mirror reflection in daylight. They and ε are means over polarisations. The film is free-standing and has that mean ε, and the sunlight is AM1.5G. The sphere is far smaller than the wavelength, and a value for a range is a mean over photon energy.", "The lowest plasmon is taken as the first energy at which ε₁ rises through zero with an ε₂ under 2, or under 5 if that zero is sharp. The strongest peak of energy loss can lie far higher. Over 8 eV ε₁ often grazes zero, so the plasmon can be many eV wide, and another zero could have counted. Its energy hasn't been tested against measurement."], "values": {"unscreened_plasma_energy_of_free_electrons_eV": 4.98, "least_unscreened_plasma_energy_over_polarisations_eV": 3.99, "polarisation_of_plasmon_and_onset": "along c", "lowest_plasmon_eV": 8.51, "interband_onset_eV": null, "reflectance_percent": {"450 nm": 60, "550 nm": 60, "633 nm": 65, "650 nm": 65}, "permittivity_at_633_nm": {"ε1": -9.9, "ε2": 20}, "interband_ε2": {"0.5 eV": 74, "0.75 eV": 45, "1 eV": 47, "1.25 eV": 33, "1.5 eV": 28, "2 eV": 19, "3 eV": 11, "5 eV": 7.0}, "plasmonic_quality_−ε1/ε2_at_633_nm": 0.49, "colour_CIELAB": {"L*": 82, "a*": 1, "b*": 1, "C*": 2}, "sunlight_absorbed_by_an_opaque_piece_percent": 33, "daylight_through_a_10_nm_film_percent": 23, "width_of_hyperbolic_range_eV": 0.0, "absorption_of_a_small_sphere_in_water_um2_per_um3": {"400 to 700 nm": 16, "700 to 1350 nm": 4.1}, "mean_interband_ε2_from_800_to_2500_nm": 42}, "structure": {"cell": {"a": 5.257, "b": 8.996, "c": 4.427}, "sites": [["Y", "2a", 0, 0, 0], ["Pd", "4f", 0.25, 0.25, 0.5], ["Pd", "4i", 0, 0.3377, 0], ["Rh", "2c", 0.5, 0, 0.5]], "relaxed_in": "r²SCAN", "starting_structure": "a guess, made by putting other elements into a known structure and scaling its cell"}, "ground_state": {"method": "r²SCAN", "program": "dft", "energy_above_hull_meV_per_atom": 130, "magnetic_order": "none"}, "notes_on_the_results": {"notes": ["The free electrons' plasma energy is 4.98 eV (4.0 along a, 5.1 along b and 5.7 along c). The plasmon is given for light polarised along c, where the crystal conducts best. With the transitions between bands, the lowest plasmon lies at 8.51 eV, where that polarisation's ε₁ rises through zero and ε₂, with the free electrons' part, is 1.0.", "For light polarised along c, the ε₂ of the transitions between bands is already over 1 at 0.3 eV, the lowest energy that is looked at, so no onset is given. A clear window, in which it stays under 1 just above the plasmon, is looked for only where the plasmon lies under 5 eV.", "At 633 nm, by axis, ε is −5.3 + 21i along a, −8.9 + 16i along b and −15 + 23i along c. Depending on the polarisation, it reflects 60% along a, 63% along b and 70% along c, a contrast of 11 points by the unrounded values.", "The absorption of a small sphere of it in water has no strong, clear peak between 0.5 and 5 eV, but rises to 82 μm² per μm³ by 5 eV. The sphere's plasmon needs ε₁ near −3.5 and a small ε₂.", "From 0.85 eV to 0.97 eV, ε₁ is negative for one polarisation and positive for another. But to count as hyperbolic it has to be larger in size than ε₂ in both, and no such range is 0.05 eV wide. Within that stretch it comes nearest at 0.92 eV, where ε is 3.6 + 47i along a, −31 + 58i along b and −27 + 46i along c."]}, "run_times": {"this_property": ["r²SCAN single point with independent-particle optics (6 atoms, 576 k-points, 144-point k-mesh for the optics, 113 bands, k·p interpolation between the k-points): 35 s on 4 vCPUs (AMD EPYC)."]}}